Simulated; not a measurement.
{"formula": "BaZn2P2", "space_group": "Pnma", "property": "effective masses", "method": {"name": "r²SCAN without spin–orbit coupling or phonons, as the bare bands' conductivity masses, averaged over each edge's carriers at 300 K", "program": "The DFT code and BoltzTraP2 26.3.1", "known_error": "In our tests against HSE06 with spin–orbit coupling, r²SCAN's mean masses were 8% off for the electrons of 12 semiconductors and 13% off for the holes of nine, which were mostly too light."}, "notes": ["A carrier's mass is the harmonic mean over directions.", "The distance to the next band is the least at one k-point, among the states within 0.1 eV of the edge."], "caution": "The crystal's structure or ground state is in some doubt; see the notes after the results.", "values": {"electron_mass_mₑ": 0.38, "electron_masses_by_direction_mₑ": {"along b": 0.18, "along a": 0.76, "along c": 0.96}, "electron_density_of_states_mass_mₑ": 0.5, "effective_density_of_conduction_states_at_300_K_per_cm3": 9e+18, "conduction_bottom_at": "Γ", "distance_to_the_next_conduction_band_eV": 0.53, "hole_mass_mₑ": 0.49, "hole_masses_by_direction_mₑ": {"along a": 0.27, "along c": 0.76, "along b": 0.95}, "hole_density_of_states_mass_mₑ": 0.56, "effective_density_of_valence_states_at_300_K_per_cm3": 1.1e+19, "valence_top_at": "Γ", "distance_to_the_next_valence_band_eV": 0.04}, "structure": {"cell": {"a": 9.752, "b": 4.117, "c": 10.551}, "sites": [["Ba", "4c", 0.2469, 0.25, 0.1724], ["Zn", "4c", 0.0471, 0.25, 0.8828], ["Zn", "4c", 0.0996, 0.25, 0.4483], ["P", "4c", 0.3511, 0.25, 0.4587], ["P", "4c", 0.4799, 0.25, 0.8418]], "relaxed_in": "r²SCAN", "starting_structure": "a calculated one from the Open Quantum Materials Database"}, "ground_state": {"method": "r²SCAN", "program": "dft", "energy_above_hull_meV_per_atom": 0, "magnetic_order": "none"}, "notes_on_the_results": {"notes": ["The remaining notes are on the crystal's structure and ground state.", "Only estimates put some other structures of this formula higher, so one may still be lower. They rest partly on a stored DFT result in the DFT code's r²SCAN+rVV10, shifted by a fit to the scale of the DFT code's r²SCAN, and partly on a structure that a learned potential relaxed, and DFT didn't.", "At its size, the gap in r²SCAN is typically 20 to 40% too narrow, by our tests, and can be under half the real one."]}, "run_times": {"this_property": ["r²SCAN single point with band energies, 6 runs (20 atoms, 72 k-points): from 12 s (bands at 32 k-points) to 38 s (bands at 320 k-points) on 16 vCPUs (AMD EPYC), summing to 2.5 min.", "BoltzTraP2, band interpolation and Boltzmann transport (20 atoms, 6 bands, 542 irreducible k-points): 8 s on 4 vCPUs (Intel Xeon).", "Together these used 41 vCPU-minutes."]}}